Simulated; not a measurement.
{"formula": "YFe3Ga2", "space_group": "P6/mmm", "property": "Bader charges", "method": {"name": "r²SCAN, with Bader's analysis of the density", "program": "our DFT code", "known_error": "In our tests on over 100 crystals, our DFT code's and VASP's mean charges of an element differed by 0.01 e in the median, and by about 0.3 e at most, in perchlorates, where our DFT code's match a calculation with all the electrons."}, "notes": ["A Bader charge is not an oxidation state: in a salt it's usually smaller, and in an alloy it also counts how the atoms share the space.", "Our own script averages the atoms' charges, and gives any maximum of the density on a bond between two like atoms of a non-metal or metalloid to those atoms.", "Electrons between the atoms, as in an electride, count as an atom's unless the density has a maximum there.", "The remaining notes are on the crystal's structure and ground state.", "r²SCAN puts the magnetic metals Cr, Fe and Co too low in energy beside many of their compounds, so one that has been made can seem unstable, most of all where that element is among its competing phases.", "r²SCAN can give a metal moments that are too large, or that the real one lacks, and can choose the wrong order."], "structure": {"cell": {"a": 5.155, "c": 4.043}, "sites": [["Y", "1a", 0, 0, 0], ["Fe", "3g", 0.5, 0, 0.5], ["Ga", "2c", "1/3", "2/3", 0]], "relaxed_in": "r²SCAN", "starting_structure": "a calculated one from the Alexandria database"}, "values": {"mean_charges_e": {"Y": 1.63, "Fe": -0.24, "Ga": -0.46}, "mean_basin_volumes_Å3": {"Y": 15.3, "Fe": 15.3, "Ga": 15.9}}, "ground_state": {"method": "r²SCAN", "program": "our DFT code", "energy_above_hull_meV_per_atom": 136, "magnetic_order": "ferromagnetic"}, "run_times": {"this_property": ["Our DFT code, r²SCAN single point with Bader charges (6 atoms, 1,200 k-points, spin-polarised): 53 s on 4 vCPUs (AMD EPYC)."]}}